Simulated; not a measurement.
{"formula": "YRh2Ir3", "space_group": "P6/mmm", "property": "orbital make-up of the electronic states", "method": {"name": "r²SCAN, with Löwdin's projections of the states", "program": "our DFT code", "known_error": "In our tests on 61 crystals, our DFT code and VASP agreed within 0.05 eV on a centre and 1 point on a share nine times in ten, but another choice of orbitals often changes a share by 10 to 60% of itself, and typically moves a centre by 0.1 eV, or by 0.3 for an early metal's d and 0.7 for a metal's p."}, "notes": ["Our DFT code projects the states on free atoms' orbitals, made orthogonal by Löwdin's method, and our own script averages over energy, so counts and shares are approximate.", "A shell's centre is the mean energy of the middle 80% of its filled states, over all its element's atoms, and its marks are the means around their 10% and 90% points. Its count includes its share of the bonds, so a formally empty shell has one too.", "Energies are from the Fermi level, and states are counted down to −12 eV, or −17 for Y 4d. A shell may have gaps between its marks, so its centre is a mean and needn't be a level. Weight in a distant band can pull a mark far out, and the centre too.", "Densities of states are of both spins, and are converged to about 5%, except beside narrow peaks and in dips. Those at the Fermi level are averaged over about 0.1 eV, so beside a steep edge they take in its tail.", "The rest of the states lies in shells that aren't named, such as most elements' outer s, or in no orbital, as between the atoms. Most metals' empty p shells aren't projected on, so their neighbours' counts and shares take in part of that weight.", "The d shell of Y is wide enough to take in part of the neighbours' states, so its weight in the filled states and at the Fermi level can be too high.", "These states are calculated without spin–orbit coupling, which would split Ir 5d."], "values": {"filled_shells": {"Y 4d": {"electrons_per_atom": 1.9, "centre_eV": -2.66, "lower_mark_eV": -5.4, "upper_mark_eV": -0.5}, "Rh 4d": {"electrons_per_atom": 8.3, "centre_eV": -2.6, "lower_mark_eV": -5.2, "upper_mark_eV": -0.4}, "Ir 5d": {"electrons_per_atom": 7.9, "centre_eV": -3.16, "lower_mark_eV": -5.6, "upper_mark_eV": -0.5}}, "states_at_the_fermi_level_per_eV_per_atom": 1.06, "mean_states_per_eV_per_atom_in_ranges_from_the_fermi_level": {"−1.5 to 0 eV": 1.41, "−0.3 to 0 eV": 1.35, "0 to 0.3 eV": 0.82, "0 to 1.5 eV": 0.66}, "shares_at_the_fermi_level_percent": {"Ir 5d": 49, "Rh 4d": 37, "Y 4d": 5, "the rest": 8}, "states_at_the_fermi_level_per_eV_per_atom_of_its_element": {"Y 4d": 0.34, "Rh 4d": 1.18, "Ir 5d": 1.05}}, "structure": {"cell": {"a": 5.219, "c": 4.307}, "sites": [["Y", "1a", 0, 0, 0], ["Rh", "2c", "1/3", "2/3", 0], ["Ir", "3g", 0.5, 0, 0.5]], "relaxed_in": "r²SCAN", "starting_structure": "a calculated one from the Alexandria database"}, "ground_state": {"method": "r²SCAN", "program": "our DFT code", "energy_above_hull_meV_per_atom": 87, "magnetic_order": "none"}, "notes_on_the_results": {"notes": ["Within 1.5 eV of the Fermi level the density of states, per eV and atom and averaged over about 0.1 eV, is highest (1.89) at −0.75 eV. It stays above half of that from −1.13 to +0.08 eV. Within 1.5 eV of the Fermi level it is lowest (0.41) at +0.95 eV."]}, "run_times": {"this_property": ["Our DFT code, r²SCAN single point with density of states (6 atoms, 8×8×8 k-mesh, 15×15×15 k-mesh for the density of states): 74 s on 4 vCPUs (Intel Xeon)."]}}